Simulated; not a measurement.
{"formula": "Co8RhS8", "space_group": "Fm-3m", "property": "a calculation that gave no result", "of": {"calculation": "magnetocrystalline anisotropy", "settings": {"functional": "r2SCAN", "self-consistent": false}}, "method": {"name": "magnetocrystalline anisotropy, for the crystal as relaxed in r²SCAN", "program": "dft"}, "notes": ["The remaining notes are on the crystal's structure and ground state.", "r²SCAN puts the magnetic metals Cr, Fe and Co too low in energy beside many of their compounds, so this crystal's energy above the hull may be too high."], "caution": "The crystal's structure or ground state is in some doubt; see the notes after the results.", "structure": {"cell": {"a": 9.83}, "sites": [["Co", "32f", 0.374, 0.374, 0.374], ["Rh", "4a", 0, 0, 0], ["S", "8c", 0.25, 0.25, 0.25], ["S", "24e", 0.2438, 0, 0]], "relaxed_in": "r²SCAN", "starting_structure": "a calculated one from the Materials Project"}, "ground_state": {"method": "r²SCAN", "program": "dft", "energy_above_hull_meV_per_atom": 12, "magnetic_order": "antiferromagnetic", "kind_of_order_is_decided_in_this_method": false}, "notes_on_the_results": {"notes": ["The anisotropy is not settled, since the spins' response to spin–orbit coupling comes out unstable. An unstable response may be the method's fault, or the calculated collinear order may be no minimum.", "The remaining notes are on the crystal's structure and ground state.", "The magnetic order is undecided, since the lowest states are too close to rank with confidence. DFT often gives a metal weak moments that the real one lacks, so this one's may not be real."]}, "run_times": {"this_calculation": ["r²SCAN single point with force-theorem magnetic anisotropy, stopped by an error, 3 runs (17 atoms, 6×6×6 k-mesh, spin-polarised): 69 s to 2.5 min each on 16 vCPUs (AMD EPYC), summing to 5.2 min."]}}